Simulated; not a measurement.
{"title": "The resistivity that dilute H adds to Ni2Al3", "method": "Plane-wave PAW DFT in our DFT code, at 570 eV with a Fermi–Dirac smearing of 0.1 eV. In a small cell of 90 sites, r²SCAN relaxed each defect from one or more shaken starts with no symmetry, and the lowest end was searched for lower electronic and magnetic states in each functional but LAK, which is run without spin, and only where r²SCAN finds no moment. A moment that gains under 0.01 eV is dropped. That form, and up to two within 0.2 eV of it, were then relaxed with their symmetry held in a large cell of 180 sites at the crystal's own lattice, which chose between them. The resistivity is that of a lone defect in the infinite metal, to all orders in the large cell's self-consistent potential (on 3×3×3 k-points), and is averaged over its equivalent sites and orientations. One at.% is one defect for each 100 of the crystal's atoms. At the Al site 2d, a separate search in that small cell began with the guest in holes beside the empty site, or in the place of an unlike neighbour that had moved onto it. A few of its lowest new ends were further starts, and were ranked in the large cell too. One is taken if it's lower by about 0.02 eV or more. PBEsol, RPBE and LAK take the same structure, scaled to their own volume of the crystal. It's the cold, dilute limit, with no phonons, clusters or Kondo effect, and with no spin–orbit coupling unless that is named.", "our tests": "In our r²SCAN tests on about ten symmetric defects in six good metals, a denser mesh or a smearing of 0.04 eV changed the resistivity by at most 2%, and a cell of half the size by at most 4% (or 5% for one very weak scatterer). On 28 impurities' places, about twice as many fresh starts of the same kinds found nothing lower by more than about 0.01 eV, but other kinds of start often did. The functionals' spread is no bound on the error. Every guest between the sites also had a separate search, which began with it in a host atom's place. That found a lower form for about one in twelve, all in compounds, and their records give that form or tell of it. About half of all the guests between the sites also had a wider search in VASP, which led to a form lower than ours for about 4% of them, so some of the rest probably have one too. Where H, B, C, N, O, F, P, S, Cl or Ar stands for a host atom, it was also searched from farther off that site. That found a lower form or pair at about one site in five, as their records say. Other guests had that search only in a few roomy hosts. About 600 of the searched sites also had a wider search in VASP, which led to a still lower form or pair at about 4% of them, so some of the rest probably have one too.", "lab check": "This method passed its lab check on elemental metals. The main method differed from the measured residual resistivities of 67 solutes and vacancies, in 12 elemental metals, by 30% on average, where our limit for passing is 35%. The 6 vacancies were off by a factor of 1.6 on average (5 too high), and the 12 solutes in cobalt by a factor of 1.6 on average (11 too low). The worst was a magnetic solute, too low by a factor of 4.9 in r²SCAN, but within a quarter in three other functionals. The main method differed from 6 less certain values, among them Ru's only two, by a factor of 2.3 on average. We found no measurement for Rh, Ir or a compound.", "host": {"formula": "Ni2Al3", "structure": "D513", "space group": "P-3m1 (164)", "a, b and c in r²SCAN, Å": [4.006, 4.006, 4.866]}, "defects": [{"defect": "H between the sites", "the added resistivity in the dilute limit, in µΩ·cm per at.%, as a mean over directions": {"r²SCAN": 3.36, "PBEsol": 3.06, "RPBE": 3.25, "LAK": 3.01}, "the methods' range, as % of their mean": 11, "that resistivity along each axis, in r²SCAN": {"a": 2.5, "c": 5.07}, "that resistivity from the small cell, in r²SCAN": {"relaxed": 3.4}, "the relaxed defect, in r²SCAN": {"nearest atoms' distances from it, Å (and those of their sites in the perfect crystal)": ["1 Ni at 1.50 (1.53)"], "largest move of a host atom, Å": 0.09, "swelling of the crystal at a fixed number of sites, Å³, from the stress": 2.1, "Bader charge, e": -0.72, "host atoms' median Bader charges, e": {"Ni": -2.75}}, "search": {"starts": 7, "of which ended in this form": 5, "next lowest ends, in r²SCAN": [{"eV higher, in the small cell": 0.49, "nearest atoms": {"Ni": 2, "Al": 2}, "shortest distance, Å": 1.54}]}}, {"defect": "H bound to a vacancy on the Al site 1a", "the added resistivity in the dilute limit, in µΩ·cm per at.%, as a mean over directions": {"r²SCAN": 11.9, "PBEsol": 10.5, "RPBE": 11.0, "LAK": 12.7}, "the methods' range, as % of their mean": 19, "that resistivity along each axis, in r²SCAN": {"a": 10.0, "c": 15.7}, "that resistivity from the small cell, in r²SCAN": {"relaxed": 12.0, "with the host's atoms left on their sites": 12.6}, "the relaxed defect, in r²SCAN": {"nearest atoms' distances from it, Å (and those of their sites in the perfect crystal)": ["1 Ni at 1.64 (1.70)", "1 Ni at 1.66 (1.73)", "1 Al at 2.03 (2.00)"], "largest move of a host atom, Å": 0.07, "distance from the site's middle, Å": 1.06, "swelling of the crystal at a fixed number of sites, Å³, from the stress": -3.9, "Bader charge, e": -0.33, "host atoms' median Bader charges, e": {"Ni": -2.74}}, "search": {"starts": 6, "of which ended in this form": 5, "next lowest ends, in r²SCAN": [{"eV higher, in the small cell": 1.0, "nearest atoms": {"Ni": 3, "Al": 1}, "shortest distance, Å": 1.61}]}}, {"defect": "H bound to a vacancy on the Al site 2d", "the added resistivity in the dilute limit, in µΩ·cm per at.%, as a mean over directions": {"r²SCAN": 10.9, "PBEsol": 9.68, "RPBE": 10.1, "LAK": 11.7}, "the methods' range, as % of their mean": 19, "that resistivity along each axis, in r²SCAN": {"a": 8.51, "c": 15.7}, "that resistivity from the small cell, in r²SCAN": {"relaxed": 11.0}, "the relaxed defect, in r²SCAN": {"nearest atoms' distances from it, Å (and those of their sites in the perfect crystal)": ["1 Ni at 1.50 (1.43)"], "largest move of a host atom, Å": 0.12, "distance from the site's middle, Å": 1.05, "swelling of the crystal at a fixed number of sites, Å³, from the stress": -2.6, "Bader charge, e": -0.38, "host atoms' median Bader charges, e": {"Ni": -2.74}}, "search": {"starts": 8, "of which ended in this form": 1, "next lowest ends, in r²SCAN": [{"eV higher, in the large cell": 0.15, "nearest atoms": {"Ni": 2}, "shortest distance, Å": 1.61}, {"eV higher, in the large cell": 0.3, "nearest atoms": {"Ni": 1}, "shortest distance, Å": 1.5}, {"eV higher, in the small cell": 0.55, "nearest atoms": {"Ni": 2, "Al": 1}, "shortest distance, Å": 1.58}]}}, {"defect": "H bound to a vacancy on the Ni site", "the added resistivity in the dilute limit, in µΩ·cm per at.%, as a mean over directions": {"r²SCAN": 12.0, "PBEsol": 10.9, "RPBE": 11.3, "LAK": 11.6}, "the methods' range, as % of their mean": 10, "that resistivity along each axis, in r²SCAN": {"a": 10.8, "c": 14.6}, "that resistivity from the small cell, in r²SCAN": {"relaxed": 11.9, "with the host's atoms left on their sites": 10.3}, "the relaxed defect, in r²SCAN": {"nearest atoms' distances from it, Å (and those of their sites in the perfect crystal)": ["1 Al at 1.70 (1.62)", "1 Al at 1.88 (1.84)"], "largest move of a host atom, Å": 0.13, "distance from the site's middle, Å": 1.02, "swelling of the crystal at a fixed number of sites, Å³, from the stress": 0.0, "Bader charge, e": -0.91, "host atoms' median Bader charges, e": {"Ni": -2.75}}, "search": {"starts": 7, "of which ended in this form": 5, "next lowest ends, in r²SCAN": [{"eV higher, in the small cell": 0.24, "nearest atoms": {"Ni": 1}, "shortest distance, Å": 1.55}]}}], "where it sits": {"about": "Each place's energy over the lowest one's, in eV, with any host atom that it replaces returned to the crystal. Vibrations are left out, and this doesn't say how much dissolves. The energies depend on the host's chemical potentials, and are given at the two outer bounds, where one of its own point defects costs nothing. A compound that forms a second phase first can stop an eV or more short of either. A functional is left out if those defects lack it, or if in it they would form by themselves. A place that is lowest at both bounds is lowest at any composition, and otherwise these don't settle it.", "at the bound that is rich in Ni": {"between the sites": {"r²SCAN": 0.0, "PBEsol": 0.0, "RPBE": 0.0}, "bound to a vacancy on the Al site 1a": {"r²SCAN": 1.86, "PBEsol": 1.88, "RPBE": 1.58}, "bound to a vacancy on the Al site 2d": {"r²SCAN": 1.74, "PBEsol": 1.76, "RPBE": 1.49}, "bound to a vacancy on the Ni site": {"r²SCAN": 1.09, "PBEsol": 1.04, "RPBE": 0.95}}, "at the bound that is rich in Al": {"between the sites": {"r²SCAN": 0.0, "PBEsol": 0.0, "RPBE": 0.0}, "bound to a vacancy on the Al site 1a": {"r²SCAN": 2.52, "PBEsol": 2.49, "RPBE": 2.18}, "bound to a vacancy on the Al site 2d": {"r²SCAN": 2.4, "PBEsol": 2.37, "RPBE": 2.09}, "bound to a vacancy on the Ni site": {"r²SCAN": 0.11, "PBEsol": 0.12, "RPBE": 0.05}}, "halfway between those": {"between the sites": {"r²SCAN": 0.0, "PBEsol": 0.0, "RPBE": 0.0}, "bound to a vacancy on the Al site 1a": {"r²SCAN": 2.19, "PBEsol": 2.19, "RPBE": 1.88}, "bound to a vacancy on the Al site 2d": {"r²SCAN": 2.07, "PBEsol": 2.06, "RPBE": 1.79}, "bound to a vacancy on the Ni site": {"r²SCAN": 0.6, "PBEsol": 0.58, "RPBE": 0.5}}}, "series": ["The resistivity of H between the sites in conductors for wiring", "The resistivity of foreign atoms between the sites of Ni2Al3", "The resistivity of H in place of an atom in conductors for wiring", "The resistivity of foreign atoms on the Al site 1a of Ni2Al3", "The resistivity of foreign atoms on the Al site 2d of Ni2Al3", "The resistivity of foreign atoms on the Ni site of Ni2Al3"], "structures, in r²SCAN": {"crystal": {"primitive vectors, Å": [[4.0062, 0.0, 0.0], [-2.0031, 3.4695, 0.0], [0.0, 0.0, 4.866]], "atoms, Å": ["Al 0 0 0", "Al 0 2.313 3.1547", "Al 2.0031 1.1565 1.7113", "Ni 0 2.313 0.7111", "Ni 2.0031 1.1565 4.1549"], "supercell, in primitive vectors": [[0, 0, 3], [2, 4, 1], [-2, 2, -1]]}, "H between the sites": {"place in the crystal, Å": [1.002, 0.579, 3.158], "nearest atoms, from there": ["H 0 0 0", "Ni 0.984 0.568 0.985", "Al 1.041 0.601 -1.503", "Al -1.064 1.793 -0.005", "Al 1.021 -1.818 -0.005", "Al -1.023 -0.591 1.797", "Ni -1.008 1.739 2.423", "Ni 1.002 -1.742 2.423", "Ni -0.995 1.741 -2.441", "Ni 1.01 -1.733 -2.441", "Ni -0.997 -2.891 1.003", "Ni -3.002 0.582 1.003", "Al -0.997 -0.576 -3.156", "Al -1.007 -2.891 -1.446", "Al -3.007 0.574 -1.446", "Al -3 -1.732 0.004", "Al 3.024 1.746 -0.011", "Al 3.008 -0.591 1.71", "Al 0.992 2.901 1.71", "Al 0.997 0.576 3.426", "Ni 1.003 0.579 -3.888", "Ni 2.979 1.72 2.4", "Ni -3.002 -1.733 -2.443", "Ni -3.016 -1.741 2.427", "Ni 3.008 1.737 -2.45", "Ni -1.007 4.056 0.998", "Ni 3.009 -2.901 0.998"]}, "H bound to a vacancy on the Al site 1a": {"place in the crystal, Å": [0.0, 0.0, 0.0], "nearest atoms, from there": ["H 0.667 0.781 0.27", "Ni 0.02 2.247 0.695", "Ni 1.952 1.138 -0.691", "Ni 1.971 -1.142 0.711", "Ni -1.985 -1.15 0.713", "Ni -0.004 -2.296 -0.715", "Ni -1.996 1.143 -0.718", "Al -1.962 -1.136 -1.697", "Al -0.009 -2.277 1.698", "Al -1.98 1.128 1.698", "Al 1.967 -1.152 -1.704", "Al -0.015 2.297 -1.719", "Al 2.024 1.155 1.731", "Al 1.997 1.153 -3.15", "Al 1.992 -1.157 3.154", "Al -0.001 2.308 3.154", "Al -2 -1.156 3.154", "Al -2.003 1.149 -3.157", "Al -0.004 -2.311 -3.156", "Al -1.987 3.444 0.007", "Al 1.99 -3.452 0.002", "Al 3.986 0 -0.006", "Al -3.989 -0.003 -0.002", "Al -1.997 -3.457 -0.002", "Al 2.005 3.471 -0.007", "Ni 0.003 4.622 -0.715", "Ni 4.005 2.314 0.719"]}, "H bound to a vacancy on the Al site 2d": {"place of the site that lost its atom, Å": [0.0, 2.313, 3.155], "nearest atoms, from there": ["H -0.166 0.096 -1.031", "Ni 0 0 2.396", "Ni 0 0 -2.519", "Ni 2.063 -1.191 1.027", "Ni 0 2.384 1.03", "Ni -2.064 -1.192 1.03", "Al 0 2.203 -1.397", "Al -1.908 -1.102 -1.397", "Al 1.912 -1.104 -1.396", "Al 1.962 1.132 1.605", "Al 0 -2.265 1.605", "Al -1.963 1.133 1.613", "Al 2.011 1.162 -3.189", "Al -0.001 -2.322 -3.189", "Al -2.014 1.163 -3.211", "Al -1.982 3.465 -0.004", "Al -3.991 -0.016 -0.004", "Al 3.993 -0.015 -0.004", "Al 1.983 3.466 -0.003", "Al 2.01 -3.451 -0.004", "Al -2.01 -3.45 -0.003", "Al 1.989 -1.148 3.418", "Al 0.001 2.297 3.419", "Al -1.989 -1.149 3.419", "Ni 1.999 -1.154 -3.855", "Ni 0 2.315 -3.859", "Ni -2.005 -1.158 -3.859"]}, "H bound to a vacancy on the Ni site": {"place in the crystal, Å": [0.0, 2.313, 0.711], "nearest atoms, from there": ["H 0.412 -0.238 0.898", "Al 0.001 0 -2.34", "Al -1.974 1.139 -0.774", "Al 1.98 1.145 -0.808", "Al -0.002 -2.287 -0.808", "Al 0.005 -0.003 2.537", "Al 2.038 -1.177 1.01", "Al -0.002 2.442 1.002", "Al -2.116 -1.219 1.002", "Ni 0 2.331 -1.411", "Ni -2.019 -1.166 -1.411", "Ni 2.034 -1.174 -1.432", "Ni 3.961 0.004 0.001", "Ni 1.977 -3.432 0.001", "Ni 1.992 3.444 -0.002", "Ni -1.987 -3.448 -0.002", "Ni -1.996 3.448 -0.001", "Ni -3.984 0.004 -0.001", "Ni 0.001 2.294 3.41", "Ni -1.986 -1.148 3.41", "Ni 2.013 -1.162 3.457", "Al -0.001 2.296 -3.854", "Al -1.989 -1.147 -3.854", "Al 1.989 -1.148 -3.859", "Al -2.006 3.478 -2.428", "Al -4.015 -0.002 -2.428"]}}, "run_times": ["r²SCAN relaxation of the perfect crystal in our DFT code (5 atoms): 13 s on 8 vCPUs (AMD EPYC).", "r²SCAN relaxations from several starts, without symmetry, in our DFT code, 5 runs (90 to 91 atoms): 368 to 2,349 s each on 16 vCPUs (AMD EPYC, Intel Xeon, Intel Xeon 6975P-C).", "r²SCAN search for lower electronic states in our DFT code, 4 runs (90 to 91 atoms): 391 to 573 s each on 16 vCPUs (AMD EPYC, Intel Xeon 6975P-C).", "PBEsol stresses of the perfect crystal, for its volume, in our DFT code (5 atoms): 15 s on 8 vCPUs (AMD EPYC).", "PBEsol search for lower electronic states in our DFT code, 4 runs (90 to 91 atoms): 243 to 318 s each on 16 vCPUs (AMD EPYC, Intel Xeon, Intel Xeon 6975P-C).", "RPBE stresses of the perfect crystal, for its volume, in our DFT code (5 atoms): 14 s on 8 vCPUs (AMD EPYC).", "RPBE search for lower electronic states in our DFT code, 4 runs (90 to 91 atoms): 173 to 585 s each on 16 vCPUs (AMD EPYC, Intel Xeon, Intel Xeon 6975P-C).", "r²SCAN relaxation in our DFT code, 6 runs (180 to 181 atoms): 219 to 659 s each on 16 vCPUs (AMD EPYC, Intel Xeon, Intel Xeon 6975P-C).", "r²SCAN residual resistivity in our DFT code, 10 runs (90 to 181 atoms): 103 to 501 s each on 16 vCPUs (AMD EPYC, AMD EPYC 9755, Intel Xeon, Intel Xeon Platinum 8488C).", "PBEsol residual resistivity in our DFT code, 4 runs (180 to 181 atoms): 175 to 596 s each on 16 vCPUs (AMD EPYC, AMD EPYC 9R45, Intel Xeon).", "RPBE residual resistivity in our DFT code, 4 runs (180 to 181 atoms): 237 to 947 s each on 16 vCPUs (AMD EPYC, Intel Xeon, Intel Xeon 6975P-C).", "LAK stresses of the perfect crystal, for its volume, in our DFT code (5 atoms): 19 s on 8 vCPUs (AMD EPYC).", "LAK residual resistivity in our DFT code, 4 runs (180 to 181 atoms): 299 to 972 s each on 16 vCPUs (AMD EPYC, Intel Xeon, Intel Xeon 6975P-C, Intel Xeon Platinum 8488C).", "r²SCAN single point on the perfect supercell in our DFT code, 2 runs (90 to 180 atoms): 17 to 19 s each on 16 vCPUs (AMD EPYC).", "PBEsol single point on the perfect supercell in our DFT code (180 atoms): 18 s on 16 vCPUs (AMD EPYC).", "RPBE single point on the perfect supercell in our DFT code (180 atoms): 15 s on 16 vCPUs (AMD EPYC).", "r²SCAN stresses of the perfect crystal, for its volume, in our DFT code (5 atoms): 42 s on 8 vCPUs (Intel Xeon)."]}